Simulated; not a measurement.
{"formula": "C14H14N12O6Zn", "space_group": "P-1", "property": "effective masses", "method": {"name": "r²SCAN+rVV10 without spin–orbit coupling or phonons, as the bare bands' conductivity masses, averaged over each edge's carriers at 300 K", "program": "The DFT code and BoltzTraP2 26.3.1"}, "notes": ["A carrier's mass is the harmonic mean over directions.", "The distance to the next band is the least at one k-point, among the states within 0.1 eV of the edge.", "A density-of-states mass gives the effective density of states at 300 K, and can lie under the conductivity mass where a band isn't parabolic.", "Values are capped at 50 mₑ. A heavier mass is only rough, and the interpolation's noise can make it far too light.", "Coordinates of k are in the reciprocal axes of the conventional cell.", "The remaining notes are on the crystal's structure and ground state.", "The gap in r²SCAN+rVV10 is typically 20 to 30% too narrow, by our tests."], "caution": "Some of these results are doubtful; see the notes after them.", "structure": {"cell": {"a": 7.336, "b": 7.934, "c": 8.598, "alpha": 90.79, "beta": 95.72, "gamma": 115.65}, "sites": [["Zn", "1a", 0, 0, 0], ["C", "2i", 0.1553, 0.2563, 0.4936], ["C", "2i", 0.1636, 0.8841, 0.7275], ["C", "2i", 0.1699, 0.7959, 0.5887], ["C", "2i", 0.1616, 0.164, 0.3561], ["C", "2i", 0.1993, 0.5989, 0.1982], ["C", "2i", 0.2153, 0.7873, 0.1438], ["C", "2i", 0.3308, 0.3354, 0.6133], ["O", "2i", 0.0553, 0.7741, 0.0635], ["O", "2i", 0.3107, 0.1684, 0.0032], ["O", "2i", 0.3739, 0.9328, 0.1838], ["N", "2i", 0.0106, 0.723, 0.4793], ["N", "2i", 0.0029, 0.0973, 0.245], ["N", "2i", 0.3517, 0.4566, 0.7333], ["N", "2i", 0.3931, 0.6037, 0.2583], ["N", "2i", 0.4735, 0.5074, 0.1868], ["N", "2i", 0.491, 0.2967, 0.6158], ["H", "2i", 0.0993, 0.5625, 0.2908], ["H", "2i", 0.1335, 0.4911, 0.1021], ["H", "2i", 0.2944, 0.9428, 0.8153], ["H", "2i", 0.2948, 0.1446, 0.3349], ["H", "2i", 0.3067, 0.7837, 0.5658], ["H", "2i", 0.359, 0.2957, 1.0497], ["H", "2i", 0.3649, 0.1005, 0.0764]], "relaxed_in": "r²SCAN+rVV10", "starting_structure": "a measured one from the Crystallography Open Database"}, "values": {"electron_mass_mₑ": 48, "electron_masses_by_direction_mₑ": {"at 2° from b": 19, "at 18° from [101]": "over 50", "at 18° from [10−1]": "over 50"}, "electron_density_of_states_mass_mₑ": 18, "effective_density_of_conduction_states_at_300_K_per_cm3": 1.9e+21, "conduction_bottom_at": "zone-boundary point k = (0.5, 0, 0)", "distance_to_the_next_conduction_band_eV": 0.06, "hole_mass_mₑ": 8.9, "hole_masses_by_direction_mₑ": {"at 7° from [101]": 4.6, "at 9° from [1−1−1]": 11, "at 14° from [110]": 38}, "hole_density_of_states_mass_mₑ": 9.2, "effective_density_of_valence_states_at_300_K_per_cm3": 7e+20, "valence_top_at": "near k = (−0.49, 0.28, 0.4)", "distance_to_the_next_valence_band_eV": 0.13}, "ground_state": {"method": "r²SCAN+rVV10", "program": "dft", "energy_above_hull_meV_per_atom": 254, "magnetic_order": "none"}, "notes_on_the_results": {"notes": ["Electrons, whose edge lies at the zone-boundary point k = (0.5, 0, 0): 19.4 mₑ at 2° from b, 160 at 18° from [101] and 220 at 18° from [10−1], with a harmonic mean of 48.2. Their density-of-states mass, with all bands and valleys, is 17.7 mₑ. At the edge's own wavevector, the next band lies 0.15 eV higher. Among the states within 0.1 eV of the edge, that vertical distance falls to about 0.06 eV.", "HSE06 puts the valence top at zone-boundary point k = (0, 0, 0.5), so the holes' masses may differ from these.", "The remaining notes are on the crystal's structure and ground state.", "Its volume ends 7% smaller than in the measured structure from which it began. The calculation leaves out thermal and zero-point expansion."], "on_the_method": {"known_error": "We have no test on bands as narrow as its electrons' and holes', whose masses depend strongly on the functional, and whose real carriers often hop as small polarons."}}, "run_times": {"this_property": ["r²SCAN+rVV10 single point with band energies, 5 runs (47 atoms, 3×3×3 k-mesh): from 10 s (bands at 1 k-point) to 38 s (bands at 320 k-points) on 16 vCPUs (AMD EPYC), summing to 2.2 min.", "BoltzTraP2, band interpolation and Boltzmann transport (47 atoms, 7 bands, 312 irreducible k-points): 3 s on 4 vCPUs (Intel Xeon).", "Together these used 36 vCPU-minutes."]}}